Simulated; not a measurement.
{"material": "Pm-3m BaMoO₃(110) on P-3m1 Ta₂C(01-11)", "family": "joints between two conductors", "design": {"substrate": "Ta2C", "film": "BaMoO3", "fit": 1}, "method": "One abrupt interface between two stoichiometric slabs in vacuum, at 0 K, with the film strained to the substrate. Indices are on the axes of each space group's standard setting. Each crystal was relaxed beforehand in r²SCAN+rVV10 in VASP. The learned potential PET-MAD ranked its faces and endings, and with D3 chose the arrangement, and but for magnetic metals and some other magnets set the film's thinning and inner displacements and each slab's far face, which DFT holds as they are. r²SCAN+rVV10 in our DFT code (PAW, 480 eV, dipole correction) relaxed up to 6 Å on each side of the interface, and the same atoms of each slab alone, for up to three pairs of endings. The values are those of the pair with the highest work of separation less the cost of its two cuts, which is the potential's less what the bare slabs gain in DFT.", "check_against_measurements": {"summary": "The works were compared with published values for 30 pairs. The 6 pairs of solid elements, whose values rest on estimated surface energies, were 0.27 J/m² off (root mean square), but the 24 of a metal on a carbide, nitride or boride, mostly measured as liquid drops and then raised by 28% (the median by which the solid metals' calculated surface energies exceed their liquids' measured surface tensions), were 1.3 J/m² too high on average, and their differences hardly beat predicting none (1.15 against 1.26 J/m²). The work functions of 41 faces, nearly all of elements, were 0.31 eV off, and 0.11 eV too low on average. Works between other compounds, and the distance, are unchecked. About a fifth of the library was added after this comparison: most of its magnets, ordered alloys and semimetals, every crystal of over 24 atoms, and those with Pr, Nd or a noble gas.", "properties": {"work of separation": {"bar": "missed, with an error in a change of 1.18 J/m², against a bar of 0.45 and 1.44 for predicting no change", "least_change_taken_as_resolved": "1.45 J/m²"}, "contact potential": {"bar": "missed, with an error in a change of 0.41 eV, against a bar of 0.30 and 0.82 for predicting no change", "least_change_taken_as_resolved": "0.45 eV"}}}, "warnings": ["Nothing tests how far the two crystals would react in time, or whether this interface could be grown. Other faces, endings or oxygen contents can give very different values."], "substrate": {"formula": "Ta2C", "space_group": "P-3m1", "lattice_lengths_A": [3.103, 3.103, 4.935], "face": "(01-11)", "cells_in_the_ending": 1, "outer_planes_before_relaxing": "TaC, Ta at 0.4 Å, TaC at 2.5 Å, Ta at 2.7 Å", "on_the_relaxed_bare_face": "each element's outermost atom lies at a depth of 0.0 Å for C and 0.1 Å for Ta", "bare_work_function_eV": 4.56}, "film": {"formula": "BaMoO3", "space_group": "Pm-3m", "lattice_lengths_A": [4.03, 4.03, 4.03], "face": "(110)", "cells_in_the_ending": 1, "outer_planes_before_relaxing": "O, BaMoO at 1.4 Å, O₂ at 2.8 Å (the cut goes through a plane of O₂, and leaves it partly filled, with O)", "on_the_relaxed_bare_face": "each element's outermost atom lies at a depth of 0.0 Å for O, 1.2 Å for Ba and 1.3 Å for Mo", "note": "The lattice lengths are the unstrained crystal's, and the bare levels the strained film's.", "bare_work_function_eV": 3.65}, "fit": "4 cells of BaMoO₃(110) on 5 of Ta₂C(01-11), with [1-1-2] along [5-1-4-3], in 87.2 Å² and 175 atoms; the film is strained by −1.4% and −3.8% in the plane and +2.2% along its normal", "values": {"work_of_separation_J_per_m2": 2.39, "shortest_distance_across_A": 2.02, "contact_potential_eV": -0.91}, "standard_errors": {}, "definitions": {"work_of_separation_J_per_m2": "The energy to part the interface into two relaxed slabs, with the film still strained.", "shortest_distance_across_A": "The shortest distance between an atom of the substrate and one of the film.", "contact_potential_eV": "The film's work function less the substrate's, on the bare faces that join."}, "search": ["the learned potential PET-MAD, with D3's dispersion, relaxed 32 placings, and has a work of separation of 2.67 J/m² for this one", "Ta₂C ends, before relaxing and in one cell of its face, in TaC, Ta at 0.4 Å, TaC at 2.5 Å, Ta at 2.7 Å", "BaMoO₃ ends, before relaxing and in one cell of its face, in O, BaMoO at 1.4 Å, O₂ at 2.8 Å (the cut goes through a plane of O₂, and leaves it partly filled, with O)"], "other_endings": [], "bonding": "shortest distance across 2.02 Å (O–Ta, the film's atom first); contacts within 1.17 times their covalent radii and 0.7 Å of both atoms' shortest: O–Ta 17.2 per nm² at 2.02–2.47 Å, Mo–Ta 4.6 per nm² at 2.73–2.77 Å, Ba–C 3.4 per nm² at 3.15–3.18 Å", "structure": {"cell_A": [[-7.757, -5.619, 0.0], [7.757, -5.619, 0.0], [0.0, 0.0, 38.4]], "symbols": "Ta C Ta Ta C Ta Ta C Ta Ta C Ta Ta C Ta Ta C Ta Ta C Ta Ta C Ta Ta C Ta Ta C Ta Ta C Ta Ta C Ta Ta C Ta Ta C Ta Ta C Ta Ta C Ta Ta C Ta Ta C Ta Ta C Ta Ta C Ta Ta C Ta Ta C Ta Ta C Ta Ta C Ta Ta C Ta O Ba Mo O O O Ba Mo O O O Ba Mo O O O Ba Mo O O O Ba Mo O O O Ba Mo O O O Ba Mo O O O Ba Mo O O O Ba Mo O O O Ba Mo O O O Ba Mo O O O Ba Mo O O O Ba Mo O O O Ba Mo O O O Ba Mo O O O Ba Mo O O O Ba Mo O O O Ba Mo O O O Ba Mo O O O Ba Mo O O", "substrate_atoms": 75, "positions_from_the_learned_potential_A": [[-1.55, -4.56, 6.58], [6.21, -6.01, 6.54], [4.65, -7.5, 6.84], [6.21, -5.86, 8.84], [4.65, -7.38, 8.96], [-1.55, -3.29, 9.14], [4.65, -7.14, 11.14], [-1.55, -3.05, 11.33], [-3.1, -4.58, 11.52], [-1.56, -2.8, 13.51], [-3.13, -4.35, 13.69], [4.69, -5.88, 13.84], [-3.2, -4.17, 15.78], [-4.67, -5.71, 16.19], [-1.59, -1.49, 16.34], [1.55, -4.56, 6.58], [-6.2, -6.01, 6.54], [-0.0, -1.88, 6.84], [-6.21, -5.86, 8.84], [-0.0, -1.76, 8.96], [1.55, -3.29, 9.14], [0.0, -1.52, 11.14], [1.55, -3.05, 11.33], [-0.0, -4.58, 11.52], [1.55, -2.8, 13.52], [-0.02, -4.35, 13.66], [0.02, -0.29, 13.9], [-0.05, -4.18, 15.77], [-1.59, -5.6, 16.08], [1.56, -1.52, 16.3], [-4.65, -4.56, 6.58], [3.1, -6.01, 6.54], [1.55, -7.5, 6.84], [3.1, -5.86, 8.84], [1.55, -7.38, 8.96], [3.1, -8.91, 9.14], [1.55, -7.14, 11.14], [3.1, -8.67, 11.33], [-6.21, -4.58, 11.52], [3.09, -8.42, 13.51], [1.55, -9.98, 13.73], [1.55, -5.85, 13.8], [1.55, -9.77, 15.87], [0.02, -0.09, 16.19], [3.1, -7.08, 16.13], [4.66, -4.56, 6.58], [-3.1, -6.01, 6.54], [-4.65, -7.5, 6.84], [-3.1, -5.86, 8.84], [-4.65, -7.38, 8.96], [-3.1, -8.91, 9.14], [-4.65, -7.14, 11.14], [-3.1, -8.67, 11.33], [3.1, -4.58, 11.52], [-3.1, -8.42, 13.52], [3.12, -4.35, 13.66], [-4.67, -5.91, 13.9], [3.16, -4.18, 15.76], [1.55, -5.61, 16.05], [-3.06, -7.11, 16.34], [0.0, -10.18, 6.58], [0.0, -6.01, 6.54], [-1.55, -7.5, 6.84], [0.0, -5.86, 8.84], [-1.55, -7.38, 8.96], [-0.0, -8.91, 9.14], [-1.55, -7.14, 11.14], [-0.0, -8.67, 11.33], [6.21, -4.58, 11.52], [0.01, -8.42, 13.51], [-1.52, -9.97, 13.69], [-1.59, -5.88, 13.84], [-1.45, -9.79, 15.78], [4.7, -5.6, 16.08], [0.01, -7.08, 16.13], [-0.38, -8.55, 31.86], [-2.32, -4.48, 30.6], [-0.38, -7.37, 30.53], [-2.32, -7.2, 30.48], [-0.38, -5.76, 29.07], [-0.38, -8.54, 28.98], [-2.32, -7.17, 27.58], [-0.38, -4.39, 27.59], [-2.32, -4.38, 27.6], [-0.38, -8.59, 26.13], [-0.38, -5.79, 26.13], [-2.32, -4.38, 24.68], [-0.38, -7.19, 24.68], [-2.32, -7.19, 24.68], [-0.36, -5.78, 23.21], [-0.37, -8.59, 23.23], [-2.31, -7.19, 21.77], [-0.38, -4.37, 21.76], [-2.31, -4.36, 21.8], [-0.43, -8.6, 20.32], [-0.44, -5.75, 20.26], [-2.27, -4.35, 18.92], [-0.34, -7.2, 18.84], [-2.31, -7.22, 18.57], [-0.05, -8.84, 17.25], [3.5, -2.93, 31.86], [1.56, -10.09, 30.6], [-4.26, -7.37, 30.53], [1.56, -1.58, 30.48], [-4.26, -5.76, 29.07], [3.5, -2.92, 28.98], [1.56, -1.55, 27.58], [-4.26, -4.39, 27.59], [1.56, -10.0, 27.6], [3.5, -2.97, 26.13], [-4.26, -5.79, 26.13], [1.56, -10.0, 24.68], [-4.26, -7.19, 24.68], [1.56, -1.57, 24.68], [-4.25, -5.79, 23.24], [3.48, -2.97, 23.21], [1.56, -1.57, 21.77], [-4.23, -4.39, 21.79], [1.56, -10.01, 21.79], [3.54, -2.9, 20.26], [-4.17, -5.75, 20.32], [1.56, -9.97, 19.1], [-4.28, -7.1, 18.8], [1.56, -1.4, 18.84], [3.14, -2.86, 17.28], [3.5, -8.55, 31.86], [1.56, -4.48, 30.6], [3.5, -7.37, 30.53], [1.56, -7.2, 30.48], [3.5, -5.76, 29.07], [3.5, -8.54, 28.98], [1.56, -7.17, 27.58], [3.5, -4.39, 27.59], [1.56, -4.38, 27.6], [3.5, -8.59, 26.13], [3.5, -5.79, 26.13], [1.56, -4.38, 24.68], [3.5, -7.19, 24.68], [1.56, -7.19, 24.68], [3.49, -5.78, 23.21], [3.49, -8.59, 23.23], [1.56, -7.19, 21.78], [3.5, -4.37, 21.75], [1.56, -4.37, 21.71], [3.56, -8.6, 20.32], [3.56, -5.75, 20.26], [1.56, -4.39, 18.92], [3.46, -7.2, 18.83], [1.56, -7.15, 18.96], [3.16, -8.84, 17.25], [-0.38, -2.93, 31.86], [5.43, -4.48, 30.6], [-0.38, -1.75, 30.53], [5.43, -7.2, 30.48], [7.37, -5.76, 29.07], [-0.38, -2.92, 28.98], [5.44, -7.17, 27.58], [-0.38, -10.0, 27.59], [5.44, -4.38, 27.6], [-0.38, -2.97, 26.13], [7.38, -5.79, 26.13], [5.44, -4.38, 24.68], [-0.38, -1.57, 24.68], [5.44, -7.19, 24.68], [7.38, -5.79, 23.24], [-0.36, -2.97, 23.21], [5.43, -7.19, 21.77], [-0.4, -10.01, 21.79], [5.42, -4.36, 21.8], [-0.42, -2.9, 20.27], [7.29, -5.75, 20.32], [5.39, -4.35, 18.92], [-0.35, -1.48, 18.81], [5.42, -7.22, 18.56], [-0.03, -2.86, 17.29]], "relaxed_positions_A": [[-1.55, -4.56, 6.58], [6.21, -6.01, 6.54], [4.65, -7.5, 6.84], [6.21, -5.86, 8.84], [4.65, -7.38, 8.96], [-1.55, -3.29, 9.14], [4.65, -7.14, 11.14], [-1.55, -3.05, 11.33], [-3.1, -4.58, 11.52], [-1.56, -2.81, 13.5], [-3.12, -4.36, 13.67], [4.68, -5.9, 13.83], [-3.2, -4.17, 15.77], [-4.67, -5.71, 16.22], [-1.61, -1.51, 16.31], [1.55, -4.56, 6.58], [-6.2, -6.01, 6.54], [-0.0, -1.88, 6.84], [-6.21, -5.86, 8.84], [-0.0, -1.76, 8.96], [1.55, -3.29, 9.14], [0.0, -1.52, 11.14], [1.55, -3.05, 11.33], [0.0, -4.58, 11.52], [1.55, -2.8, 13.5], [-0.01, -4.36, 13.65], [0.01, -0.3, 13.91], [-0.05, -4.15, 15.76], [-1.57, -5.58, 16.09], [1.55, -1.54, 16.34], [-4.65, -4.56, 6.58], [3.1, -6.01, 6.54], [1.55, -7.5, 6.84], [3.1, -5.86, 8.84], [1.55, -7.38, 8.96], [3.1, -8.91, 9.14], [1.55, -7.14, 11.14], [3.1, -8.67, 11.33], [-6.21, -4.58, 11.52], [3.09, -8.43, 13.51], [1.55, -9.99, 13.72], [1.55, -5.85, 13.8], [1.55, -9.75, 15.86], [0.01, -0.09, 16.22], [3.08, -7.11, 16.13], [4.66, -4.56, 6.58], [-3.1, -6.01, 6.54], [-4.65, -7.5, 6.84], [-3.1, -5.86, 8.84], [-4.65, -7.38, 8.96], [-3.1, -8.91, 9.14], [-4.65, -7.14, 11.14], [-3.1, -8.67, 11.33], [3.1, -4.58, 11.52], [-3.09, -8.43, 13.5], [3.12, -4.36, 13.65], [-4.66, -5.92, 13.91], [3.15, -4.15, 15.76], [1.55, -5.6, 16.05], [-3.04, -7.13, 16.31], [0.0, -10.18, 6.58], [0.0, -6.01, 6.54], [-1.55, -7.5, 6.84], [0.0, -5.86, 8.84], [-1.55, -7.38, 8.96], [-0.0, -8.91, 9.14], [-1.55, -7.14, 11.14], [0.0, -8.67, 11.33], [6.21, -4.58, 11.52], [0.01, -8.43, 13.51], [-1.54, -9.98, 13.67], [-1.57, -5.9, 13.83], [-1.45, -9.79, 15.77], [4.67, -5.58, 16.09], [0.02, -7.11, 16.13], [-0.38, -8.51, 31.85], [-2.33, -4.44, 30.59], [-0.39, -7.34, 30.52], [-2.33, -7.16, 30.47], [-0.39, -5.72, 29.06], [-0.38, -8.5, 28.97], [-2.32, -7.14, 27.57], [-0.38, -4.35, 27.58], [-2.32, -4.34, 27.59], [-0.38, -8.55, 26.12], [-0.38, -5.75, 26.12], [-2.32, -4.34, 24.67], [-0.38, -7.15, 24.67], [-2.32, -7.15, 24.67], [-0.37, -5.77, 23.21], [-0.38, -8.58, 23.22], [-2.33, -7.18, 21.75], [-0.38, -4.37, 21.77], [-2.31, -4.35, 21.8], [-0.43, -8.57, 20.35], [-0.45, -5.73, 20.25], [-2.27, -4.3, 18.91], [-0.36, -7.16, 18.84], [-2.32, -7.18, 18.55], [-0.06, -8.81, 17.29], [3.5, -2.89, 31.85], [1.55, -10.06, 30.59], [-4.26, -7.34, 30.52], [1.55, -1.54, 30.47], [-4.26, -5.72, 29.06], [3.5, -2.89, 28.97], [1.55, -1.52, 27.57], [-4.26, -4.35, 27.58], [1.56, -9.96, 27.59], [3.49, -2.94, 26.12], [-4.26, -5.75, 26.12], [1.56, -9.96, 24.67], [-4.26, -7.15, 24.67], [1.56, -1.53, 24.67], [-4.25, -5.77, 23.23], [3.48, -2.95, 23.21], [1.56, -1.56, 21.74], [-4.25, -4.38, 21.79], [1.56, -10.01, 21.79], [3.52, -2.89, 20.28], [-4.18, -5.7, 20.3], [1.56, -9.93, 19.1], [-4.29, -7.04, 18.78], [1.56, -1.35, 18.8], [3.18, -2.87, 17.31], [3.5, -8.51, 31.85], [1.55, -4.44, 30.59], [3.49, -7.34, 30.52], [1.55, -7.16, 30.47], [3.49, -5.72, 29.06], [3.5, -8.5, 28.97], [1.55, -7.14, 27.57], [3.49, -4.35, 27.58], [1.56, -4.34, 27.59], [3.49, -8.55, 26.12], [3.5, -5.75, 26.12], [1.56, -4.34, 24.67], [3.5, -7.15, 24.67], [1.56, -7.15, 24.67], [3.49, -5.77, 23.21], [3.49, -8.58, 23.22], [1.56, -7.17, 21.77], [3.5, -4.37, 21.77], [1.56, -4.37, 21.72], [3.54, -8.57, 20.35], [3.57, -5.73, 20.25], [1.56, -4.35, 18.94], [3.47, -7.16, 18.84], [1.56, -7.1, 18.96], [3.17, -8.81, 17.28], [-0.38, -2.89, 31.85], [5.43, -4.44, 30.59], [-0.39, -1.72, 30.52], [5.43, -7.16, 30.47], [7.37, -5.72, 29.06], [-0.38, -2.89, 28.97], [5.43, -7.14, 27.57], [-0.38, -9.97, 27.58], [5.43, -4.34, 27.59], [-0.38, -2.94, 26.12], [7.37, -5.75, 26.12], [5.43, -4.34, 24.67], [-0.38, -1.53, 24.67], [5.43, -7.15, 24.67], [7.37, -5.77, 23.23], [-0.37, -2.95, 23.21], [5.44, -7.18, 21.75], [-0.4, -10.0, 21.79], [5.43, -4.35, 21.8], [-0.4, -2.89, 20.28], [7.3, -5.7, 20.3], [5.38, -4.3, 18.91], [-0.35, -1.42, 18.77], [5.43, -7.18, 18.54], [-0.07, -2.87, 17.31]], "largest_force_eV_per_A": 0.049}, "run_times": ["structure search with the learned potential PET-MAD and D3 (175 atoms): 248 s on 16 vCPUs (Intel Xeon).", "r²SCAN+rVV10 relaxation of a slab in our DFT code, 3 runs (75 to 175 atoms): 64 to 449 s each on 16 vCPUs (Intel Xeon).", "r²SCAN+rVV10 single point of a slab in our DFT code, 3 runs (75 to 175 atoms): 74 to 484 s each on 16 vCPUs (Intel Xeon)."]}